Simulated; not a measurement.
{"formula": "MgCr2O2(PO4)2", "space_group": "P-1", "property": "band gap and magnetic moments under pressure", "method": {"name": "r²SCAN+U (U = 1 eV on Cr), from cells of slightly less and more volume with the shape and atoms relaxed, at 0 K", "program": "dft", "known_error": "In our tests of r²SCAN on nine mostly stiff crystals without moments, the gap's dE/d ln V was on average 1.0 eV from the measured one and its dE/dP 7 meV per GPa, though a soft crystal's error per GPa can be many times that, and those tests say nothing of a magnet's slopes."}, "notes": ["The remaining notes are on the crystal's structure and ground state.", "r²SCAN+U can choose the wrong magnetic order, or give one to a crystal that really has none."], "caution": "Some of these results are doubtful; see the notes after them.", "values": {"gap_slope_with_pressure_meV_per_GPa": 8.5, "gap_slope_with_log_volume_eV": -1.01, "least_direct_gap_slope_with_log_volume_eV": -0.33, "log_moment_slope_with_log_volume": 0.67, "hydrostatic_bulk_modulus_GPa": 119}, "structure": {"cell": {"a": 5.043, "b": 5.288, "c": 6.925, "alpha": 109.5, "beta": 108.58, "gamma": 93.74}, "sites": [["Mg", "1a", 0, 0, 0], ["Cr", "1c", 0, 0.5, 0], ["Cr", "1g", 0, 0.5, 0.5], ["P", "2i", 0.3645, 0.1478, 0.73], ["O", "2i", 0.0451, 0.3895, 0.2303], ["O", "2i", 0.2399, 0.2345, 0.9166], ["O", "2i", 0.2435, 0.8516, 0.5844], ["O", "2i", 0.3172, 0.3491, 0.6123], ["O", "2i", 0.309, 0.8236, 0.1617]], "relaxed_in": "r²SCAN+U (U = 1 eV on Cr)", "starting_structure": "a calculated one from the Materials Project"}, "ground_state": {"method": "r²SCAN+U", "program": "dft", "energy_above_hull_meV_per_atom": 76, "band_gap_eV": 0.26, "magnetic_order": "ferromagnetic"}, "notes_on_the_results": {"notes": ["With 1% less and more volume (steps of 0.01 in ln V), and the shape and atoms relaxed, in the same magnetic order, the pressure changes by +1.21 and −1.16 GPa, which is a bulk modulus of 119 GPa. Each 1% of volume changes a by 0.42%, b by 0.31% and c by 0.30%, and the angles too.", "The r²SCAN+U gap changes by +10 meV when squeezed and by −10 meV when stretched, so dE/d ln V is −1.01 eV and dE/dP is 8.5 meV per GPa.", "The least direct gap changes by +3 meV when squeezed and by −4 meV when stretched, so its dE/d ln V is −0.33 eV and its dE/dP is 2.7 meV per GPa.", "The integral of the spin density's size, which is 0.35 μB per atom, changes by −0.66% when squeezed and by +0.69% when stretched, so d ln m/d ln V is 0.67. The net moment doesn't change.", "A slope of under 1 eV in the volume is within the method's error, so even its sign is unsure.", "The remaining notes are on the crystal's structure and ground state.", "Another structure of this formula, one from the Materials Project in space group P1, lies 40 meV per atom below the crystal.", "In our tests on oxides of tetravalent or pentavalent Cr, so narrow a gap in r²SCAN with a U was typically a quarter of HSE06's. So it may be several times too narrow, though the only one that we could set against measurement was too wide."]}, "run_times": {"this_property": ["r²SCAN+U relaxation in a fixed cell, 9 runs (15 atoms, 288 k-points, spin-polarised): from 30 s (1 step) to 2.0 min (5 steps) on 16 vCPUs (Intel Xeon), summing to 11 min.", "r²SCAN+U single point with band energies, 3 runs (15 atoms, 288 k-points, bands at 428 k-points, spin-polarised): 36 to 44 s each on 16 vCPUs (Intel Xeon), summing to 2.0 min.", "Together these used 3.5 vCPU-hours."]}}